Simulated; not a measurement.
{"formula": "Mg3PdBi", "space_group": "P2_1/m", "property": "relaxed structure and formation energy", "method": {"name": "r²SCAN", "program": "our DFT code", "known_error": "On compounds other than oxides and halides in our tests, it missed measured formation enthalpies by 0.06 eV per atom and volumes by 1.6% on average. Its competing phases and elements may have used any of our builds. Put on one zero, their energies agreed within 0.13 meV per atom in nine of ten, but about one magnetic run in fifty ended in another state."}, "notes": ["The values with spin–orbit coupling rest on a further run, with no atom moved. All the others leave it out. In our tests on six compounds, our DFT code and VASP differed by 0.01 eV per atom on average in the coupling's effect on the formation energy.", "The hull is built from a list of measured and predicted phases of these elements, in the same method. Most of those were relaxed by a learned potential and then loosely by DFT, which in a few left the potential's cell as it was.", "In our tests the cohesive energies of 22 transition metals missed by 0.4 eV per atom on average, and a compound carries its elements' errors in proportion.", "Without spin–orbit coupling, which lowers free atoms of Tl, Pb, Bi and Po, the cohesive energy is too high.", "The states at the Fermi level are averaged over about 0.1 eV.", "A label such as Mg1 counts that element's sites, in the structure's order.", "The formation energy is relative to hcp Mg, fcc Pd (ferromagnetic in r²SCAN, unlike the real metal; the moments lower that metal by about 10 meV per Pd atom) and rhombohedral Bi.", "Our list of phases has no other structure of this formula, so none was compared."], "structure": {"cell": {"a": 7.055, "b": 4.483, "c": 7.093, "beta": 103.05}, "sites": [["Mg", "2e", 0.1481, 0.25, 0.0274], ["Mg", "2e", 0.258, 0.25, 0.4595], ["Mg", "2e", 0.7977, 0.25, 0.2598], ["Pd", "2e", 0.973, 0.25, 0.6547], ["Bi", "2e", 0.6106, 0.25, 0.794]], "relaxed_in": "r²SCAN", "before_relaxation": {"source": "a calculated one from the Alexandria database", "space_group": "P2_1/m", "cell": {"a": 6.595, "b": 4.558, "c": 7.441, "beta": 101.23}, "sites": [["Mg", "2e", 0.1554, 0.25, 0.0113], ["Mg", "2e", 0.2665, 0.25, 0.4389], ["Mg", "2e", 0.7867, 0.25, 0.278], ["Pd", "2e", 0.9798, 0.25, 0.6545], ["Bi", "2e", 0.5864, 0.25, 0.7982]]}}, "values": {"formation_energy_eV_per_atom": -0.374, "energy_above_hull_meV_per_atom": 90, "cohesive_energy_eV_per_atom": 2.68, "band_gap_eV": 0.0, "states_at_fermi_level_per_eV_per_atom": 0.3, "unenhanced_sommerfeld_coefficient_mJ_per_K2_per_mol_of_atoms": 0.71, "density_g_per_cm3": 5.9, "volume_Å3_per_atom": 21.86, "magnetic_order": "none", "formation_energy_with_spin_orbit_eV_per_atom": -0.361, "band_gap_with_spin_orbit_eV": 0.0, "states_at_fermi_level_with_spin_orbit_per_eV_per_atom": 0.29, "dimensions_of_bonding": 3, "is_polar": false, "nearest_neighbours_Å": {"Mg–Pd": 2.65, "Mg–Bi": 2.92}, "neighbours": {"Mg1": "1 Pd at 2.65 Å, 2 Bi at 2.92 Å and 6 Mg at 2.99 to 3.27 Å", "Mg2": "3 Pd (1 at 2.69 and 2 at 2.78 Å), 4 Mg (1 at 2.99, 2 at 3.08 and 1 at 3.24 Å) and 3 Bi (1 at 3.02 and 2 at 3.14 Å)", "Mg3": "3 Pd (2 at 2.75 and 1 at 2.80 Å), 6 Mg at 3.08 to 3.27 Å and 3 Bi (1 at 3.27 and 2 at 3.60 Å) [1 more Bi at 4.28 Å]", "Pd": "7 Mg at 2.65 to 2.80 Å and 1 Bi at 2.94 Å", "Bi": "8 Mg at 2.92 to 3.60 Å and 1 Pd at 2.94 Å [1 more Mg at 3.78 Å]"}, "shortest_distances_of_other_pairs_Å": {"Pd–Pd": 3.22}, "lowest_mixture_of_other_formulas": [{"formula": "Mg3Bi2", "space_group": "Ia-3", "share_of_atoms": 0.5, "formation_energy_eV_per_atom": -0.324, "structure_is_from": "the Materials Project"}, {"formula": "Mg2Pd", "space_group": "Fd-3m", "share_of_atoms": 0.3, "formation_energy_eV_per_atom": -0.528, "structure_is_from": "the Materials Project"}, {"formula": "MgPd", "space_group": "Pm-3m", "share_of_atoms": 0.2, "formation_energy_eV_per_atom": -0.717, "structure_is_from": "the Materials Project"}], "energy_above_that_mixture_meV_per_atom": 90}, "notes_on_the_results": {"notes": ["DFT reaches this structure both by itself and after a learned potential has taken the relaxation's first steps. No distortion of lower symmetry was looked for, except any that an order of spins or orbitals brings, so the crystal may be unstable against one.", "No moments survive from a start with parallel spins."]}, "run_times": {"relaxation_and_ground_state": ["The learned potential PET-MAD, first guess at the structure, which DFT may not use (10 atoms): 11 s on 4 vCPUs (AMD EPYC).", "Our DFT code, r²SCAN single point, 3 runs (10 atoms): from 10 s (144 k-points, light settings) to 16 s (48 k-points, spin-polarised) on 4 vCPUs (AMD EPYC), summing to 40 s.", "Our DFT code, r²SCAN single point, 2 runs (10 atoms): 9 s (420 k-points) and 9 s (144 k-points, spin-polarised, light settings) on 16 vCPUs (AMD EPYC).", "Our DFT code, r²SCAN relaxation, 4 runs (10 atoms): from 9 s (72 k-points, 6 steps) to 28 s (200 k-points, 8 steps) on 16 vCPUs (AMD EPYC), summing to 80 s.", "Our DFT code, r²SCAN single point with band energies (10 atoms, 210 k-points, bands at 303 k-points): 12 s on 16 vCPUs (AMD EPYC).", "Our DFT code, r²SCAN single point with density of states (10 atoms, 96 k-points, 768-point k-mesh for the density of states): 14 s on 16 vCPUs (AMD EPYC).", "Our DFT code, r²SCAN+SOC single point with density of states (10 atoms, 96 k-points, 768-point k-mesh for the density of states): 37 s on 16 vCPUs (AMD EPYC).", "Together these used 46 vCPU-minutes."]}}